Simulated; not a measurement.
{"formula": "La2MgZnTe5", "space_group": "Cmc2_1", "property": "point defect", "of": {"defect": "Zn vacancy"}, "method": {"name": "DD-RSH-CAM supercell at one k-point, with the atoms held where r²SCAN+rVV10 left them after a search in PBEsol, and corrected for its size", "program": "VASP 6.6.1, with our DFT code for the band gap and the permittivities, and pydefect 0.10.1 for the correction"}, "notes": ["Charges from +2 to −2 were calculated, in a supercell of 54 atoms whose images lie 11.5 Å apart. There, at one mean-value k-point, away from Γ, VASP relaxed 27 defect structures with PBEsol, and then, with r²SCAN+rVV10, the best at each charge that the defect held. A relaxation stops, often at its first step in the second functional, once it is predicted to gain under 4 meV more in the first or 8 meV in the second, and that gain is counted. One that runs out of steps may have up to 50 meV left. The size correction (after Kumagai and Oba) uses a static permittivity of 19 to 20 by axis.", "Only the nearest neighbours are listed, so longer bonds may be left out.", "The remaining notes are on the crystal's structure and ground state.", "Without spin–orbit coupling, a narrow gap in r²SCAN+rVV10 of a compound of Sb, Te, Hg or Tl can be too wide as well as too narrow.", "With spin–orbit coupling a gap in r²SCAN+rVV10 is usually too narrow, so it needn't be nearer the real one than the gap without."], "caution": "Some of these results are doubtful; see the notes after them.", "structure": {"cell": {"a": 4.366, "b": 19.011, "c": 12.95}, "sites": [["La", "4a", 0, 0.1132, 0], ["La", "4a", 0, 0.1307, 0.3839], ["Mg", "4a", 0, 0.2025, 0.6738], ["Zn", "4a", 0, 0.4367, 0.2318], ["Te", "4a", 0, 0.0468, 0.6246], ["Te", "4a", 0, 0.2861, 0.0231], ["Te", "4a", 0, 0.3103, 0.3335], ["Te", "4a", 0, 0.3544, 0.688], ["Te", "4a", 0, 0.4977, 0.9078]], "relaxed_in": "r²SCAN+rVV10", "starting_structure": "a calculated one from the Alexandria database"}, "values": {"host_band_gap_eV": 1.41, "stable_charges": null, "transition_levels": [{"charges": "+2/0", "above_valence_band_eV": null, "below_conduction_band_eV": null}, {"charges": "0/-1", "above_valence_band_eV": 0.48, "below_conduction_band_eV": 0.93}, {"charges": "-1/-2", "above_valence_band_eV": 0.52, "below_conduction_band_eV": 0.89}]}, "ground_state": {"method": "r²SCAN+rVV10", "program": "our DFT code", "energy_above_hull_meV_per_atom": 21, "magnetic_order": "none"}, "notes_on_the_results": {"notes": ["VASP then ran DD-RSH-CAM on five of the defect's structures and on the perfect cell, with the atoms held. Those are the states that were stable in r²SCAN or might become so, and the hybrid hasn't tested any other charge. The valence-band top is the perfect cell's highest level, moved by r²SCAN's step from its k-point to the true top, and the gap of 1.4 eV is DD-RSH-CAM's by our DFT code. These values leave out spin–orbit coupling, which narrows the ground state's gap by 0.20 eV. DD-RSH-CAM's share of exact exchange falls from 100% at short range to 10% at long range, which is the inverse of the crystal's electronic permittivity, and is half way between at 0.4 Å.", "As the Fermi level rises through the gap, the defect's charge seems to go from +2 to 0, then −1, then −2. (+2/0) isn't settled: at a charge of +1, its electron might trap itself in so polar a crystal, and no distortion that would trap it was calculated. Whatever that state's energy, the charges +2 and 0 cross 0.12 eV above the valence-band top and 1.29 eV below the conduction-band bottom. The charge of 0 may not be stable at all, since the state at a charge of +1 may lie lower. (0/−1) lies 0.48 eV above the valence-band top and 0.93 eV below the conduction-band bottom. (−1/−2) lies 0.52 eV above the valence-band top and 0.89 eV below the conduction-band bottom.", "Counting from the valence-band top, the study from r²SCAN+rVV10's energies, in HSE06's gap of 1.4 eV, has (+2/0) unsettled at 0.04 eV; (0/−2) at 0.49 eV. That puts (0/−2) 0.88 eV below HSE06's conduction-band bottom.", "At a charge of −2, its 4 nearest Te (at first 2.60 to 2.74 Å away) move by up to 0.1 Å outwards and 0.1 Å inwards. At a charge of −1, with one unpaired electron and 58% of the atoms' spin on two Te, its 4 nearest Te (at first 2.60 to 2.74 Å away) move by up to 0.1 Å outwards and 0.2 Å inwards. At a charge of 0, one Te atom nearby moves 1.0 Å towards the site, and then has 1 Zn at 2.66 Å, 1 Te at 2.99 Å, 1 Mg at 3.14 Å and 1 La at 3.69 Å. At a charge of +2, one Te atom nearby moves 1.3 Å towards the site, and then has 1 Zn at 2.75 Å, 1 Te at 2.92 Å and 1 Mg at 3.04 Å, and 4 atoms have between them formed 2 Te–Te bonds of 2.92 to 2.95 Å.", "At a charge of 0 or above, the vacancy's holes can bond the anions around it in many ways. So further starting structures brought those anions together, or moved one towards the empty site. The most promising new structures, if any, were also relaxed in r²SCAN+rVV10, and count where it finds them clearly lower. A still lower one isn't ruled out. Much of the conduction-band bottom lies on La, whose 4f levels r²SCAN+rVV10 misplaces, so the defect's levels are less sure than usual.", "The charge −1 is stable by only 0.02 eV, which is within this method's error, so it may not be stable at all."], "on_the_method": {"known_error": "This sort of defect wasn't checked systematically, but donors' levels deeper than 0.1 eV were 0.4 eV from measured ones on average, and anion vacancies' 0.2 eV."}}, "run_times": {"this_property": ["Our DFT code, r²SCAN DFPT permittivity and Born charges with their ground state (18 atoms, 81 k-points, further k-points of its own for the field's response): 6.6 min on 16 vCPUs (Intel Xeon).", "Our DFT code, RPA@r²SCAN dielectric matrix at one q-point with its ground state (18 atoms, 3 k-points, 2,242 empty bands, 100 eV screening cutoff): 4.3 min on 16 vCPUs (Intel Xeon).", "Our DFT code, DD-RSH-CAM single point (18 atoms, 48 k-points): 11 min on 32 vCPUs (Intel Xeon).", "Our DFT code, DD-RSH-CAM's screened stand-in single point with band energies (18 atoms, 48 k-points, bands at 1 k-point): 13 min on 32 vCPUs (Intel Xeon).", "Our DFT code, r²SCAN single point, 2 runs (18 atoms): 21 s (20 k-points) and 51 s (80 k-points) on 4 vCPUs (AMD EPYC).", "Our DFT code, r²SCAN single point with band energies (18 atoms, 20 k-points, bands at 48 k-points): 22 s on 16 vCPUs (AMD EPYC).", "Our DFT code, r²SCAN single point with band energies, 2 runs (18 atoms): 28 s (60 k-points, bands at 4 k-points) and 34 s (20 k-points, bands at 16 k-points) on 4 vCPUs (AMD EPYC).", "Our DFT code, HSE06 single point with band energies (18 atoms, 48 k-points, bands at 1 k-point): 13 min on 32 vCPUs (AMD EPYC).", "Our DFT code, r²SCAN DFPT Γ-point phonons, permittivity and Born charges with their ground state (18 atoms, 81 k-points, further k-points of its own for the field's response): 5.0 min on 16 vCPUs (AMD EPYC).", "pydefect, finite-size charge corrections, 28 runs: 2 to 4 s each on 4 vCPUs, summing to 67 s.", "Its runs, timed or not, include those on the perfect crystal, and the semilocal search for the defect's structures."]}}